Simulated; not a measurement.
{"formula": "Ca2V2O7(O2)", "space_group": "C2/c", "property": "surface energy and band edges", "of": {"face": "(0 0 1)", "termination": "O, with O at 1.19 Å beneath it as cut"}, "method": {"name": "r²SCAN on a slab, with HSE06 for the band edges that are marked so", "program": "dft", "known_error": "Magnets with a gap are untested, and on ten faces of other crystals ionisation energies were on average 0.8 eV too low in r²SCAN and 0.4 eV off in HSE06, and up to 1.7 and 1.1 too low."}, "notes": ["The slab was started in the crystal's magnetic order, and no other was tried at the face.", "The band edges are the crystal's own, and leave out the face's states in the gap.", "The moments are sizes, for each element's outermost atoms, however deep those lie. Each is within a sphere whose radius is about 0.4 of its atom's shortest bond, so a change in that bond at the face changes the value by that alone.", "The cut isn't flat, but goes round some atoms.", "The cut breaks 11.8 Ca–O (2.34 to 2.75 Å) bonds per nm², for the two new faces together.", "The slab's atoms weren't shaken in DFT, so any distortion that orders the orbitals at the face may have been missed. In our tests with a U on six faces whose ions have a choice of orbitals, shaking lowered two surface energies, by 12 and 23%.", "The slab is bare and stoichiometric. A learned potential (PET-OMat) chose its cut and starting positions, from which r²SCAN relaxed it, with its middle held. A reconstruction may have been missed.", "The remaining notes are on the crystal's structure and ground state.", "Where the moments lie on non-metals, the gap in r²SCAN can be far narrower than a hybrid functional's.", "r²SCAN can choose the wrong magnetic order, or give one to a crystal that really has none."], "caution": "Some of these results are doubtful; see the notes after them.", "values": {"surface_energy_J_per_m2": 0.45, "ionisation_energy_eV": 7.65, "electron_affinity_eV": 5.04, "ionisation_energy_hse06_eV": 8.42, "electron_affinity_hse06_eV": 4.32, "gap_at_face_eV": 2.03, "filled_surface_states_above_valence_top_eV": 0.18, "empty_surface_states_below_conduction_bottom_eV": 0.4, "tensile_surface_stress_averaged_over_directions_N_per_m": 0.5, "outer_atoms_move_out_from_slab_middle_A": {"O": -0.56}, "moment_within_spheres_of_topmost_atoms_μB": {"O": 0.0}, "their_moment_within_spheres_in_the_crystal_μB": {"O": 0.0}}, "structure": {"cell": {"a": 15.507, "b": 6.539, "c": 8.465, "beta": 114.43}, "sites": [["Ca", "8f", 0.2262, 0.0899, 0.298], ["V", "8f", 0.1206, 0.3845, 0.8524], ["O", "4e", 0, 0.5373, 0.25], ["O", "8f", 0.0368, 0.0988, 0.314], ["O", "8f", 0.1459, 0.2813, 0.0459], ["O", "8f", 0.1484, 0.2214, 0.7256], ["O", "8f", 0.2002, 0.4194, 0.3922]], "relaxed_in": "r²SCAN", "starting_structure": "a calculated one from the Alexandria database", "slab": {"atoms": 78, "thickness_A": 23.1, "surface_cell": {"a": 6.54, "b": 8.41, "gamma": 112.9}}}, "ground_state": {"method": "r²SCAN", "program": "dft", "energy_above_hull_meV_per_atom": 33, "magnetic_order": "antiferromagnetic", "kind_of_order_is_decided_in_this_method": false}, "notes_on_the_results": {"notes": ["Relaxing moves O atoms by up to 1.3 Å, so the values are of a face that has rearranged, and may no longer end as it was cut.", "The remaining notes are on the crystal's structure and ground state.", "The magnetic order is undecided, since the lowest states are too close to rank with confidence.", "The gap depends on the order: in r²SCAN and on the same k-points, another state, with a net moment of 2.0 μB per formula unit, has a gap that is 0.05 eV narrower."]}, "run_times": {"this_property": ["The learned potential PET-OMat, first guess at the structure, which DFT may not use (26 atoms): 8 s on 4 vCPUs (Intel Xeon).", "The learned potential PET-OMat, screening and relaxations of candidate slabs, 4 runs: from 2.7 min (at most 96 atoms, 1 face) to 16 min (at most 96 atoms, 12 faces) on 16 vCPUs, summing to 33 min.", "r²SCAN relaxation in a fixed cell, 6 runs (spin-polarised, cell with vacuum): from 1.9 min (52 atoms, 4 k-points, 14 steps) to 3.0 min (104 atoms, 4 k-points, 7 steps) on 16 vCPUs (AMD EPYC), summing to 14 min.", "r²SCAN single point, 12 runs (spin-polarised): from 29 s (52 atoms, 4 k-points, cell with vacuum) to 2.7 min (104 atoms, 9 k-points, cell with vacuum) on 16 vCPUs (AMD EPYC), summing to 14 min.", "r²SCAN single point with band energies, 4 runs (spin-polarised): from 19 s (26 atoms, 30 k-points, bands at 1 k-point) to 4.8 min (104 atoms, 9 k-points, bands at 17 k-points, cell with vacuum) on 16 vCPUs (AMD EPYC), summing to 13 min.", "HSE06 single point with band energies (26 atoms, 30 k-points, bands at 2 k-points, spin-polarised): 2.2 min on 16 vCPUs (AMD EPYC).", "HSE06 single point, 2 runs (52 atoms, 4 k-points, spin-polarised, cell with vacuum): 31 to 39 min each on 16 vCPUs (AMD EPYC).", "HSE06 single point (78 atoms, 4 k-points, spin-polarised, cell with vacuum): 73 min on 32 vCPUs (AMD EPYC).", "Together these used 78 vCPU-hours.", "These runs were for 3 cuts of its faces together."]}}